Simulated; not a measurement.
{"formula": "In4As3S", "space_group": "I-42m", "property": "electric field gradients and quadrupole couplings", "method": {"name": "r²SCAN+rVV10", "program": "dft", "known_error": "In our tests on 74 crystals, 83 quadrupole couplings of various elements lay typically 10% from the measured ones, and within 25% four times in five, though small ones can be far off."}, "notes": ["The gradients are for atoms at rest. Vzz is the tensor's principal value of largest size. A coupling is the size of eQVzz/h, for the isotope's tabulated quadrupole moment Q (Stone, IAEA, INDC(NDS)-0833, 2021). A site's number counts its element's sites in the structure's order.", "Spin–orbit coupling is left out, which can move the gradients at and beside In. In our tests it moved some heavy elements' by next to nothing, and Bi's in Bi₂Se₃ by over half."], "caution": "Some of these results are doubtful; see the notes after them.", "structure": {"cell": {"a": 6.129, "c": 12.191}, "sites": [["In", "8i", 0.2497, 0.2497, 0.375], ["As", "2a", 0, 0, 0], ["As", "4d", 0, 0.5, 0.25], ["S", "2b", 0, 0, 0.5]], "relaxed_in": "r²SCAN+rVV10", "starting_structure": "a calculated one from the Alexandria database"}, "values": {"sites": {"In": {"Vzz_1e21_V_per_m2": 9.94, "asymmetry": 0.01, "isotope": "115In", "quadrupole_coupling_size_MHz": 186, "highest_NQR_line_MHz": 30.9}, "As1": {"Vzz_1e21_V_per_m2": -3.09, "asymmetry": 0.0, "Vzz_axis": "along c", "isotope": "75As", "quadrupole_coupling_size_MHz": 23.3, "highest_NQR_line_MHz": 11.6}, "As2": {"Vzz_1e21_V_per_m2": 1.58, "asymmetry": 0.0, "Vzz_axis": "along c", "isotope": "75As", "quadrupole_coupling_size_MHz": 11.9, "highest_NQR_line_MHz": 5.96}, "S": {"Vzz_1e21_V_per_m2": -0.33, "asymmetry": 0.0, "isotope": "33S", "quadrupole_coupling_size_MHz": 0.556, "highest_NQR_line_MHz": 0.278}}}, "ground_state": {"method": "r²SCAN+rVV10", "program": "dft", "energy_above_hull_meV_per_atom": 112, "magnetic_order": "none"}, "notes_on_the_results": {"notes": ["By Löwdin's projections, As1's p orbital along the axis of Vzz holds 1.26 electrons, and the two across it 1.22 each on average; As2's p orbital along the axis of Vzz holds 1.23 electrons, and the two across it 1.24 each on average. These counts move charge from anions to cations, so they compare only between sites with like neighbours, and to about 0.03 electron. In our tests an imbalance of under 0.2 electron followed the gradient poorly.", "At In and S, a coarser mesh of k-points may change the gradient by up to a quarter, or by 0.04 × 10²¹ V/m² where it is small."]}, "run_times": {"this_property": ["r²SCAN+rVV10 single point with electric field gradients, 2 runs (8 atoms): 14 s (864 k-points) and 24 s (2,025 k-points) on 16 vCPUs (AMD EPYC).", "r²SCAN+rVV10 single point (8 atoms, 392 k-points): 35 s on 4 vCPUs (AMD EPYC).", "Together these used 12 vCPU-minutes."]}}